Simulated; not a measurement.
{"formula": "AgBiSnS3", "space_group": "P2_1/m", "property": "lattice thermal conductivity", "of": {"temperature_K": 600}, "method": {"name": "the phonons' Boltzmann equation with three-phonon, four-phonon and isotope scattering, and wave-like tunnelling between branches, on forces from r²SCAN+rVV10", "program": "The DFT code, phono3py 4.13 and FourPhonon 1.3, with our own scripts for the force constants", "known_error": "In our tests near 300 K, some in PBEsol, crystals that were too anharmonic for this method or had imaginary modes came out at 0.3 to 4 times the measured value."}, "notes": ["The crystal is taken as perfectly ordered, and any mixing of its elements on one kind of site, as in a solid solution, would usually lower the conductivity, and greatly if their masses differ widely.", "Wavevectors q are in the reciprocal axes of the conventional cell.", "The vibrations are calculated without spin–orbit coupling, which can shift them with such heavy atoms.", "The remaining notes are on the crystal's structure and ground state.", "r²SCAN+rVV10 puts Cu's and Ag's filled d levels too high, so such a compound's gap is typically 0.6 to 1.1 eV too narrow, and can close.", "With spin–orbit coupling a gap in r²SCAN+rVV10 is usually too narrow, so it needn't be nearer the real one than the gap without."], "caution": "Some of these results are doubtful; see the notes after them.", "structure": {"cell": {"a": 8.825, "b": 3.921, "c": 8.514, "beta": 98.43}, "sites": [["Ag", "2e", 0.1026, 0.25, 0.0695], ["Bi", "2e", 0.6408, 0.25, 0.6802], ["Sn", "2e", 0.7696, 0.25, 0.2168], ["S", "2e", 0.336, 0.25, 0.581], ["S", "2e", 0.3904, 0.25, 0.1118], ["S", "2e", 0.9998, 0.25, 0.7562]], "relaxed_in": "r²SCAN+rVV10", "starting_structure": "a calculated one from the Alexandria database"}, "values": {"conductivity_W_per_m_K": null}, "ground_state": {"method": "r²SCAN+rVV10", "program": "dft", "energy_above_hull_meV_per_atom": 111, "magnetic_order": "none"}, "notes_on_the_results": {"notes": ["The conductivity isn't settled, since in displacements as large as thermal motion's at 600 K the cubic forces are 35.1% of the harmonic ones, and we trust force constants of the lattice at rest only up to 30%. The fitted force constants give no imaginary phonon.", "Its phonons' widths are on average 63.0% of their frequencies, counting none as over 100%, where we trust this perturbation theory only up to 8%. Without four-phonon scattering, whose calculated rates are unsure once they are so high, the mean width would be 39.7%. The solution itself came to 0.39 W/(m K), as a mean over directions. That and the figures below may be far off, and count as no values. In our tests, crystals that were too anharmonic mostly came out at 0.4 to 0.9 times their measured conductivities, but CuI at 4 times. The force constants were fitted to the forces in 118 randomly displaced supercells, with Born charges found by perturbation theory with r²SCAN.", "By direction, the solution came to 0.39 W/(m K) along a, 0.49 along b and 0.31 along c, and its principal values are 0.29, 0.39 and 0.49. The lowest lies 16° from the normal to a and b.", "The heat capacity is 1.69 MJ/(m³ K). In displacements as large as classical thermal motion's, the cubic forces are 35% of the harmonic ones. The strongest bonds set that figure, which says little of a loosely held atom. Over all the modes, most of which carry little heat, the phonons' widths are on average 63.0% of their frequencies, and would be 39.7% without four-phonon scattering. Four-phonon collisions make 47% of the scattering of those that carry the heat.", "Half of the heat is carried by phonons below 51 cm⁻¹, and nine tenths below 205, in a spectrum that reaches 278. Half is carried by free paths of over 0.18 nm, in modes that hold 5.6% of the heat capacity. Half is carried by phonons that are faster than 1.3 km/s, and half by those that live longer than 0.19 ps. These medians follow whichever modes still carry the heat, so more scattering can raise them.", "By frequency, in steps of 25 cm⁻¹ from zero, the shares of the heat are 31, 18, 18, 6, 2, 5, 5, 4, 4 and 4%, with 3% above 250. By branch, counted from the lowest at each wavevector, the first 6 carry 12, 15, 9, 3, 4 and 5%, and the other 30 together 53%.", "These are the 8 modes with the largest shares of the heat on this mesh of 735 wavevectors, each with its number of equivalent wavevectors, its frequency, speed and lifetime, and their joint share: branch 3 at q = (0, 0, 1/7), ×2, 13 cm⁻¹, 2.8 km/s, 3.3 ps, 4.3%; branch 1 at q = (0, 0, 1/7), ×2, 8 cm⁻¹, 2.7 km/s, 2.2 ps, 2.7%; branch 2 at q = (1/7, 1/15, 0), ×4, 14 cm⁻¹, 1.8 km/s, 2.6 ps, 2.3%; branch 1 at q = (1/7, 0, −1/7), ×2, 7 cm⁻¹, 2.4 km/s, 1.9 ps, 1.6%; branch 1 at q = (0, 1/15, 1/7), ×4, 8 cm⁻¹, 1.5 km/s, 2.3 ps, 1.5%; branch 2 at q = (1/7, 0, 0), ×2, 8 cm⁻¹, 2.0 km/s, 2.3 ps, 1.5%; branch 2 at q = (0, 1/15, 0), ×2, 12 cm⁻¹, 2.1 km/s, 1.9 ps, 1.4%; branch 1 at q = (0, 1/15, 0), ×2, 9 cm⁻¹, 1.5 km/s, 2.6 ps, 1.0%. The modes nearest Γ also stand for the longer waves that the mesh misses, so their shares, and those of the lowest frequencies, depend on the mesh. The four-phonon rates are sampled at random, so the lifetime and share of a mode that is scattered mostly that way can be far off.", "It would be 15% higher without four-phonon scattering, the same with one isotope of each element, and the same by relaxation times, which treat every collision as resisting the flow. Tunnelling between modes gives 89% of it, or 0.35 W/(m K), which is left out of the shares of the heat above. In grains of 100 nm, whose walls scatter every phonon, it is 0.39 W/(m K), or 100% as much. That includes 0.35 W/(m K) of tunnelling, which was calculated again with the walls' scattering added to the modes' widths. Of the heat in those grains, tunnelling aside, half is carried below 51 cm⁻¹ and nine tenths below 206, and the lowest three branches carry 35%. With tunnelling, the conductivity within such a grain is 0.38 W/(m K) along a, 0.49 along b and 0.31 along c. Tunnelling isn't calculated again for the mean values without four-phonon scattering and with one isotope of each element, but is held at 0.35 W/(m K).", "By the fitted force constants, the lowest optical mode at Γ is 17 cm⁻¹, moving the atoms mostly along b, with 50% of its kinetic energy on Sn, 27% on Bi and 14% on S; and the lowest mode of the waves that double the cell, at q = (1/2, 0, 1/2), is 10 cm⁻¹, moving the atoms mostly along b, with 66% of its kinetic energy on Sn and 21% on Ag. Under 40 cm⁻¹ the fit can be off by tens of cm⁻¹, and can hide a weak instability. A mode can be low because its atoms are heavy, so these shares needn't show which atom is held most loosely.", "At 600 K its phonons are strongly damped. Heat then also shifts their frequencies, which is left out, and can change the value by a third or more.", "In its harmonic spectrum, by frozen waves, a mode at Γ or on the zone's boundary is too soft, beside the calculation's noise, to be sure of its frequency or that it's real."]}, "run_times": {"this_property": ["Drawing of randomly displaced supercells: 1 s on 4 vCPUs (AMD EPYC).", "r²SCAN+rVV10 single point, 122 runs: from 5 s (36 atoms, 2×2×2 k-mesh) to 54 s (60 atoms, 18 k-points) on 16 vCPUs, summing to 38 min.", "r²SCAN DFPT permittivity and Born charges with their ground state (12 atoms, 80 k-points, further k-points of its own for the field's response): 78 s on 16 vCPUs (AMD EPYC).", "phono3py and FourPhonon, phonon Boltzmann transport with three-phonon scattering and randomly sampled four-phonon processes, after a fit of force constants to given forces (12 atoms, 735 three-phonon q-points): 4.6 min on 16 vCPUs (AMD EPYC).", "Together these used 12 vCPU-hours."]}}